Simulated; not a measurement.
{"formula": "Al2O3", "space_group": "Pbcn", "property": "point defect", "of": {"defect": "C on O's site", "site": ["O", "8d", 0.1541, 0.393, 0.3981]}, "method": {"name": "DD-RSH-CAM supercell at one k-point, with the atoms held where r²SCAN left them after a search in PBEsol, and corrected for its size", "program": "VASP 6.6.1, with our DFT code for the band gap and the permittivities, and pydefect 0.10.1 for the correction", "known_error": "Four deep acceptors' levels were 0.4 to 1.2 eV deeper than measured."}, "notes": ["In our tests on nine oxides of Zn, Cd or main-group metals, DD-RSH-CAM's gap was always wider than the measured one, by 0.7 eV on average. So this gap may be too wide, and levels may lie nearer one edge or both than is given.", "The remaining notes are on the crystal's structure and ground state.", "The gap in r²SCAN is typically 20 to 30% too narrow, by our tests."], "caution": "Some of these results are doubtful; see the notes after them.", "values": {"host_band_gap_eV": 9.33, "stable_charges": null, "transition_levels": [{"charges": "+4/+1", "above_valence_band_eV": null, "below_conduction_band_eV": null}, {"charges": "+1/-1", "above_valence_band_eV": null, "below_conduction_band_eV": null}, {"charges": "-1/-2", "above_valence_band_eV": 6.4, "below_conduction_band_eV": 2.93}]}, "structure": {"cell": {"a": 7.018, "b": 4.798, "c": 4.939}, "sites": [["Al", "8d", 0.1093, 0.2479, 0.031], ["O", "4c", 0, 0.9501, 0.25], ["O", "8d", 0.1541, 0.393, 0.3981]], "relaxed_in": "r²SCAN", "starting_structure": "a calculated one from the Materials Project"}, "ground_state": {"method": "r²SCAN", "program": "our DFT code", "energy_above_hull_meV_per_atom": 101, "magnetic_order": "none"}, "notes_on_the_results": {"notes": ["Charges from +4 to −2 were calculated, in a supercell of 80 atoms whose images lie 9.6 Å apart. There, at one mean-value k-point, away from Γ, VASP relaxed 22 defect structures with PBEsol, and then, with r²SCAN, the best at each charge that the defect held. A relaxation stops, often at its first step in the second functional, once it is predicted to gain under 4 meV more in the first or 8 meV in the second, and that gain is counted. One that runs out of steps may have up to 50 meV left. The size correction (after Kumagai and Oba) uses a static permittivity of 9.9 to 13.8 by axis. Of two sites it is on the one that is lowest at a charge of −2, by 0.95 eV in PBEsol. Its other charges were started only there, and on another site its levels may differ.", "VASP then ran DD-RSH-CAM on seven of the defect's structures and on the perfect cell, with the atoms held. Those are the states that were stable in r²SCAN or might become so, and the hybrid hasn't tested any other charge. The valence-band top is the perfect cell's highest level, moved by r²SCAN's step from its k-point to the true top, and the gap of 9.3 eV is DD-RSH-CAM's by our DFT code. DD-RSH-CAM's share of exact exchange falls from 100% at short range to 31% at long range, which is the inverse of the crystal's electronic permittivity, and is half way between at 0.3 Å.", "The study in r²SCAN has these doubts. The closed shell at a charge of +2 came out unstable beside a stable open one, from whose structure it wasn't started. So a lower form or spin of it may have been missed, and its energy and levels aren't settled. The hybrid ran only on its structures, so a level beside a charge of +2 isn't settled here either.", "At a charge of 0 it was run only without spin, between two states that have spin. So a lower state there may have been missed, and the level that skips it isn't settled.", "As the Fermi level rises through the gap, the defect's charge seems to go from +4 to +1, then −1, then −2. (+4/+1) isn't settled, and came out 3.87 eV above the valence-band top and 5.46 eV below the conduction-band bottom. It takes more than one electron at once (negative U), and there the charge +3 lies 0.03 eV higher and +2 lies 0.13 eV higher. (+1/−1) isn't settled, and came out 4.69 eV above the valence-band top and 4.64 eV below the conduction-band bottom. It takes more than one electron at once, but there the charge 0 lies 0.06 eV higher, so near that a negative U isn't shown. (−1/−2) lies 6.40 eV above the valence-band top and 2.93 eV below the conduction-band bottom.", "Counting from the valence-band top, the study from r²SCAN's energies, in HSE06's gap of 7.5 eV, has (+4/+1) at 2.42 eV; (+1/−1) at 3.46 eV; (−1/−2) at 5.29 eV. That puts (+4/+1) 5.07 eV, (+1/−1) 4.03 eV and (−1/−2) 2.20 eV below HSE06's conduction-band bottom. Not all of that study's levels are settled.", "At a charge of −2, it has 4 Al at 1.85 to 1.95 Å, where O had 4 Al at 1.87 to 2.01 Å. At a charge of −1, with one unpaired electron and 65% of the atoms' spin on one C, it has 4 Al at 1.90 to 2.03 Å, where O had 4 Al at 1.87 to 2.01 Å. At a charge of +1, with one unpaired electron and 62% of the atoms' spin on one C, it has 1 O at 1.55 Å and 2 Al at 1.92 to 2.07 Å, where O had 4 Al at 1.87 to 2.01 Å (of which 2 Al are now 2.10 to 2.32 Å away), and lies 0.5 Å off the site. At a charge of +4, it has 2 O at 1.31 Å and 1 Al at 2.04 Å, where O had 4 Al at 1.87 to 2.01 Å (of which 3 Al are now 2.52 to 2.77 Å away), and lies 1.0 Å off the site, and one O atom has moved 0.9 Å towards the defect's site.", "At a charge of +4, DD-RSH-CAM leaves a force of 1.7 eV/Å, net of any in the perfect cell, on an atom, so that state might gain up to some tenths of an eV by relaxing.", "No charge more positive than +4 was calculated, though it may reach one, so a level may be missing. Only the nearest neighbours are listed, so longer bonds may be left out.", "The remaining notes are on the crystal's structure and ground state.", "The crystal lies 101 meV per atom above another structure of this formula, a measured one (COD 2300448) in space group R-3c."]}, "run_times": {"this_property": ["Our DFT code, r²SCAN DFPT permittivity and Born charges with their ground state (20 atoms, 72 k-points, further k-points of its own for the field's response): 12 s on 4 vCPUs (AMD EPYC 9R45).", "Our DFT code, RPA@r²SCAN dielectric matrix at one q-point with its ground state (20 atoms, 4 k-points, 694 empty bands, 150 eV screening cutoff): 6 s on 16 vCPUs (AMD EPYC).", "Our DFT code, DD-RSH-CAM single point (20 atoms, 32 k-points): 11 s on 16 vCPUs (AMD EPYC).", "Our DFT code, r²SCAN single point (20 atoms, 72 k-points): 9 s on 4 vCPUs (Intel Xeon Platinum 8375C).", "Our DFT code, HSE06 single point (20 atoms, 32 k-points): 9 s on 16 vCPUs (AMD EPYC).", "Our DFT code, r²SCAN single point with band energies (20 atoms, 96 k-points, bands at 4 k-points): 6 s on 16 vCPUs (AMD EPYC).", "Our DFT code, r²SCAN DFPT Γ-point phonons, permittivity and Born charges with their ground state (20 atoms, 72 k-points, further k-points of its own for the field's response): 20 s on 16 vCPUs (AMD EPYC).", "pydefect, finite-size charge corrections, 31 runs: 2 to 4 s each on 4 vCPUs (AMD EPYC), summing to 78 s.", "Its runs, timed or not, include those on the perfect crystal, and the semilocal search for the defect's structures."]}}